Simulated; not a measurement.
{"formula": "IrPt2Sn4", "space_group": "R-3m", "property": "Bader charges", "method": {"name": "r²SCAN, with Bader's analysis of the density", "program": "our DFT code", "known_error": "In our tests on over 100 crystals, our DFT code's and VASP's mean charges of an element differed by 0.01 e in the median, and by about 0.3 e at most, in perchlorates, where our DFT code's match a calculation with all the electrons."}, "notes": ["Sites are numbered by element in the order of the structure's list, and are given only where an element's atoms differ by 0.05 e or more.", "A Bader charge is not an oxidation state: in a salt it's usually smaller, and in an alloy it also counts how the atoms share the space.", "Our own script averages the atoms' charges, and gives any maximum of the density on a bond between two like atoms of a non-metal or metalloid to those atoms.", "Electrons between the atoms, as in an electride, count as an atom's unless the density has a maximum there.", "The values leave out spin–orbit coupling."], "structure": {"cell": {"a": 4.244, "c": 28.295}, "sites": [["Ir", "3a", 0, 0, 0], ["Pt", "6c", 0, 0, 0.0974], ["Sn", "6c", 0, 0, 0.1998], ["Sn", "6c", 0, 0, 0.3764]], "relaxed_in": "r²SCAN", "starting_structure": "a calculated one from the Alexandria database"}, "values": {"mean_charges_e": {"Ir": -0.94, "Pt": -1.12, "Sn": 0.8}, "charges_of_unlike_sites_e": {"Sn1": 0.75, "Sn2": 0.84}, "mean_basin_volumes_Å3": {"Ir": 22.1, "Pt": 23.5, "Sn": 19.5}}, "ground_state": {"method": "r²SCAN", "program": "our DFT code", "energy_above_hull_meV_per_atom": 50, "magnetic_order": "none"}, "run_times": {"this_property": ["Our DFT code, r²SCAN single point with Bader charges (7 atoms, 722 k-points): 33 s on 4 vCPUs (Intel Xeon)."]}}